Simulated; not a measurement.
{"formula": "CdO", "space_group": "R3m", "property": "orbital make-up of the electronic states", "method": {"name": "r²SCAN, with Löwdin's projections of the states", "program": "our DFT code", "known_error": "In our tests on 61 crystals, our DFT code and VASP agreed within 0.05 eV on a centre and 1 point on a share nine times in ten, but another choice of orbitals often changes a share by 10 to 60% of itself, and typically moves a centre by 0.1 eV, or by 0.3 for an early metal's d and 0.7 for a metal's p."}, "notes": ["Our DFT code projects the states on free atoms' orbitals, made orthogonal by Löwdin's method, and our own script averages over energy, so counts and shares are approximate.", "A shell's centre is the mean energy of the middle 80% of its filled states, over all its element's atoms, and its marks are the means around their 10% and 90% points. Its count includes its share of the bonds, so a formally empty shell has one too.", "What a shell has below the lowest energy that is counted, as in the 2s bands of N, O and F, is left out, so its count can be short.", "In our tests against measurement (in arXiv:1505.05245 and arXiv:2007.11150), r²SCAN put the d states of Zn and Cd 1.6 to 3.2 eV too high.", "Energies are from the valence-band top, and states are counted down to −12 eV, or −17 for Cd 4d. A shell may have gaps between its marks, so its centre is a mean and needn't be a level. Weight in a distant band can pull a mark far out, and the centre too.", "The shares of the highest filled and the lowest empty state are means over any states that are degenerate with them. Those within 0.3 eV can differ, since a flatter band nearby can outweigh that state.", "The remaining notes are on the crystal's structure and ground state.", "The gap of an oxide of Zn, Cd, In or tetravalent Sn in r²SCAN is often half the real one."], "caution": "Some of these results are doubtful; see the notes after them.", "values": {"filled_shells": {"Cd 4d": {"electrons_per_atom": 9.9, "centre_eV": -6.51, "lower_mark_eV": -7.1, "upper_mark_eV": -4.9}, "O 2p": {"electrons_per_atom": 5.3, "centre_eV": -1.97, "lower_mark_eV": -5.6, "upper_mark_eV": -0.6}}, "shares_within_0.3_eV_of_the_valence_band_top_percent": {"O 2p": 85, "Cd 4d": 13, "the rest": 2}, "shares_within_0.3_eV_of_the_conduction_band_bottom_percent": {"O 2p": 24, "Cd 4d": 3, "the rest": 74}, "shares_of_the_highest_filled_state_percent": {"O 2p": 85, "Cd 4d": 14, "the rest": 1}, "shares_of_the_lowest_empty_state_percent": {"O 2p": 3, "Cd 4d": 1, "the rest": 97}}, "structure": {"cell": {"a": 3.618, "c": 25.872}, "sites": [["Cd", "3a", 0, 0, 0], ["Cd", "3a", 0, 0, 0.2219], ["Cd", "3a", 0, 0, 0.4441], ["O", "3a", 0, 0, 0.0852], ["O", "3a", 0, 0, 0.3075], ["O", "3a", 0, 0, 0.5293]], "relaxed_in": "r²SCAN", "starting_structure": "a calculated one from the Alexandria database"}, "ground_state": {"method": "r²SCAN", "program": "our DFT code", "energy_above_hull_meV_per_atom": 84, "magnetic_order": "none"}, "notes_on_the_results": {"notes": ["The rest of the states lies in shells that aren't named, such as most elements' outer s, or in no orbital, as between the atoms. At the conduction-band bottom it is so large that the named shells are a poor description. Most metals' empty p shells aren't projected on, so their neighbours' counts and shares take in part of that weight.", "The remaining notes are on the crystal's structure and ground state.", "The crystal lies 84 meV per atom above another structure of this formula, a measured one (COD 9006671) in space group Fm-3m."]}, "run_times": {"this_property": ["Our DFT code, r²SCAN single point with density of states (6 atoms, 10×10×10 k-mesh, 18×18×18 k-mesh for the density of states): 26 s on 16 vCPUs (AMD EPYC)."]}}